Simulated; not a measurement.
{"formula": "Tl2HfBr2Cl4", "space_group": "C2/m", "property": "spin–orbit splittings at the band edges", "method": {"name": "r²SCAN with spin–orbit coupling", "program": "dft", "known_error": "In our tests on 11 semiconductors with no atom heavier than tellurium, r²SCAN's split-off energies were typically 5% under the measured ones (in Carrier and Wei, arXiv:cond-mat/0403409), while its gaps are usually too narrow, and its spin splittings have had only one test against measurement (Sakano et al., arXiv:1205.3005)."}, "notes": ["The bands, and so the gap, were made self-consistent with spin–orbit coupling, with no atom moved.", "The crystal has an inversion, which with time reversal keeps every level twofold, so no band's spins are split.", "Coordinates of k are in the reciprocal axes of the conventional cell.", "The remaining notes are on the crystal's structure and ground state.", "The gap of a halide in r²SCAN+rVV10 is typically 25 to 35% too narrow, by our tests."], "values": {"r²SCAN_gap_without_the_coupling_eV": 3.8, "r²SCAN_gap_with_the_coupling_eV": 3.7, "valence_top_at": "near k = (0.4, 0.47, −0.39)", "conduction_bottom_at": "Γ", "valence_spin_splitting_meV": 0, "valence_spin_splitting_coefficient_α_eV_Å": 0, "conduction_split_off_energy_eV": 0.16, "conduction_spin_splitting_meV": 0, "conduction_spin_splitting_coefficient_α_eV_Å": 0}, "structure": {"cell": {"a": 12.6, "b": 7.009, "c": 7.064, "beta": 124.54}, "sites": [["Tl", "4i", 0.2475, 0, 0.7689], ["Hf", "2a", 0, 0, 0], ["Br", "4i", 0.2508, 0, 0.2951], ["Cl", "8j", 0.0201, 0.2452, 0.7773]], "relaxed_in": "r²SCAN+rVV10", "starting_structure": "a calculated one from the Alexandria database"}, "ground_state": {"method": "r²SCAN+rVV10", "program": "dft", "energy_above_hull_meV_per_atom": 2, "magnetic_order": "none"}, "notes_on_the_results": {"notes": ["Without the coupling, the conduction edge at Γ has three levels within 149 meV. With it, the second pair of levels there lies 70 meV higher than the first, and the third 247 meV higher. That fits one threefold level which the crystal field has split, with a split-off energy of 162 meV, though the levels' orbitals weren't examined.", "Without the coupling, the valence edge isn't a threefold level that lies clear of the other bands, so it gets no split-off energy."]}, "run_times": {"this_property": ["r²SCAN single point, 2 runs (9 atoms): 11 s (48 k-points) and 12 s (144 k-points) on 4 vCPUs (Intel Xeon).", "r²SCAN single point with band energies (9 atoms, 48 k-points, bands at 88 k-points): 5 s on 16 vCPUs (AMD EPYC).", "r²SCAN single point with band energies, 2 runs (9 atoms, 48 k-points): 13 s (bands at 34 k-points) and 17 s (bands at 58 k-points) on 4 vCPUs (Intel Xeon).", "r²SCAN+SOC single point with band energies (9 atoms, 48 k-points, with a search for the band edges over many further k-points): 7 s on 16 vCPUs (AMD EPYC).", "Together these used 6.7 vCPU-minutes."]}}